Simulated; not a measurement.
{"formula": "Cs2ReO3Cl3", "space_group": "Pnma", "property": "Bader charges", "method": {"name": "r²SCAN+rVV10, with Bader's analysis of the density", "program": "our DFT code", "known_error": "In our tests on over 100 crystals, our DFT code's and VASP's mean charges of an element differed by 0.01 e in the median, and by about 0.3 e at most, in perchlorates, where our DFT code's match a calculation with all the electrons."}, "notes": ["A Bader charge is not an oxidation state: in a salt it's usually smaller, and in an alloy it also counts how the atoms share the space.", "Our own script averages the atoms' charges, and gives any maximum of the density on a bond between two like atoms of a non-metal or metalloid to those atoms.", "The values leave out spin–orbit coupling.", "The remaining notes are on the crystal's structure and ground state.", "The gap in r²SCAN+rVV10 is typically 20 to 30% too narrow, by our tests."], "structure": {"cell": {"a": 10.477, "b": 6.896, "c": 12.474}, "sites": [["Cs", "4c", 0.0365, 0.25, 0.1783], ["Cs", "4c", 0.3406, 0.25, 0.9086], ["Re", "4c", 0.3136, 0.25, 0.5658], ["O", "4c", 0.4174, 0.25, 0.6723], ["O", "8d", 0.1356, 0.5541, 0.9915], ["Cl", "4c", 0.118, 0.25, 0.4447], ["Cl", "8d", 0.1767, 0.0164, 0.6691]], "relaxed_in": "r²SCAN+rVV10", "starting_structure": "a calculated one from the Materials Project"}, "values": {"mean_charges_e": {"Cs": 0.9, "Re": 2.8, "O": -0.86, "Cl": -0.67}, "mean_basin_volumes_Å3": {"Cs": 35.5, "Re": 10.3, "O": 16.8, "Cl": 30.8}}, "ground_state": {"method": "r²SCAN+rVV10", "program": "our DFT code", "energy_above_hull_meV_per_atom": 0, "magnetic_order": "none"}, "run_times": {"this_property": ["Our DFT code, r²SCAN+rVV10 single point with Bader charges (36 atoms, 54 k-points): 40 s on 16 vCPUs (AMD EPYC)."]}}